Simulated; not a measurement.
{"formula": "Fe2(C2O4)(HPO4)2·4H2O", "space_group": "P2_1/c", "property": "relaxed structure and formation energy", "method": {"name": "r²SCAN+U+rVV10 (U = 2.5 eV on Fe)", "program": "dft", "known_error": "On molecular and organic crystals with hydrogen in our tests, none with a Hubbard U, it put 14 formation energies 0.1 eV per atom below their measured enthalpies, and made volumes 5% too small, on average. Its competing phases and elements may have used any of our builds. Put on one zero, their energies agreed within 0.13 meV per atom in nine of ten, but about one magnetic run in fifty ended in another state."}, "notes": ["The hull is built from a list of measured and predicted phases of these elements, in the same method. Most of those were relaxed by a learned potential and then loosely by DFT, which in a few left the potential's cell as it was.", "The energies of the metals with a U, and of O₂, F₂ and Cl₂, each have a shift that is fitted to measured formation enthalpies.", "The formation energy leaves out zero-point energy, which matters with so much hydrogen.", "A label such as H1 counts that element's sites, in the structure's order.", "In our tests on oxides, the gap in r²SCAN with a U missed measured ones by 0.5 eV on average, and was about as often too wide as too narrow.", "r²SCAN+U+rVV10 can choose the wrong magnetic order, or give one to a crystal that really has none."], "values": {"formation_energy_eV_per_atom": -1.527, "energy_above_hull_meV_per_atom": 23, "band_gap_eV": 2.93, "gap_is_direct": true, "least_direct_gap_eV": 2.93, "density_g_per_cm3": 2.57, "volume_Å3_per_atom": 9.38, "magnetic_order": "antiferromagnetic", "kind_of_order_is_decided_in_this_method": true, "net_moment_μB_per_formula_unit": 0.0, "dimensions_of_bonding": 3, "is_polar": false, "nearest_neighbours_Å": {"H–O": 0.97, "C–O": 1.25, "P–O": 1.51, "Fe–O": 1.93}, "neighbours": {"Fe": "6 O at 1.93 to 2.11 Å [FeO₆ octahedron, angles 79 to 99°]", "H1, H3 and H5": "1 O at 0.97 to 0.98 Å, facing 1 O at 1.82 to 1.99 Å (O–H···O 135 to 155°)", "H2 and H4": "1 O at 0.99 to 1.01 Å, facing 1 O at 1.56 to 1.72 Å (O–H···O 163 to 175°)", "C": "2 O at 1.25 and 1.26 Å (127° apart) and 1 C at 1.54 Å", "P": "4 O (1 at 1.51, 2 at 1.53 and 1 at 1.58 Å)", "O1, O3 and O4": "1 P at 1.51 to 1.53 Å and 1 Fe at 1.93 to 1.99 Å (P–O–Fe 135 to 149°)", "O2": "2 H at 0.98 and 0.99 Å (111° apart) and 1 Fe at 2.04 Å", "O5 and O8": "1 C at 1.25 to 1.26 Å and 1 Fe at 2.07 to 2.11 Å (C–O–Fe 113 to 114°)", "O6": "2 H at 0.97 and 0.98 Å (103° apart)", "O7": "1 H at 1.01 Å and 1 P at 1.58 Å"}, "lowest_mixture_of_other_formulas": [{"formula": "Fe(H2PO4)2·2H2O", "space_group": "P2_1/c", "share_of_atoms": 0.656, "formation_energy_eV_per_atom": -1.622, "structure_is_from": "the Materials Project"}, {"formula": "FeCO3", "space_group": "C2/c", "share_of_atoms": 0.156, "formation_energy_eV_per_atom": -1.604, "structure_is_from": "the Materials Project"}, {"formula": "CO2", "space_group": "Pa-3", "share_of_atoms": 0.094, "formation_energy_eV_per_atom": -1.419, "structure_is_from": "the Materials Project"}, {"formula": "H2O", "space_group": "R-3", "share_of_atoms": 0.094, "formation_energy_eV_per_atom": -1.085, "structure_is_from": "the Materials Project"}], "energy_above_that_mixture_meV_per_atom": 23}, "measured": ["Measured at 120 K: a = 8.104 Å, b = 6.625 Å, c = 12.208 Å and β = 110.61° (Lethbridge et al., Dalton Transactions, 2009; COD 7002602). The relaxed volume is 2.2% smaller. In the measured cell, the relaxed fractional coordinates put every atom but H within 0.08 Å of its measured place, and every H within 0.21 Å. A measured place of H is often rough, above all where it was found with X-rays, which hardly see H and put it too near the atom that it is bonded to.", "Measured: volume 9.59 Å³/atom (120 K, diffraction)."], "structure": {"cell": {"a": 8.035, "b": 6.553, "c": 12.183, "beta": 110.7}, "sites": [["Fe", "4e", 0.1768, 0.1847, 0.4046], ["H", "4e", 0.1019, 0.5703, 0.3491], ["H", "4e", 0.1711, 0.5436, 0.4901], ["H", "4e", 0.2537, 0.4962, 0.6793], ["H", "4e", 0.3489, 0.6962, 0.1819], ["H", "4e", 0.4227, 0.52, 0.6502], ["C", "4e", 0.4571, 0.6024, 0.9741], ["P", "4e", 0.1909, 0.0739, 0.674], ["O", "4e", 0.0552, 0.5748, 0.1918], ["O", "4e", 0.1041, 0.0196, 0.9135], ["O", "4e", 0.1326, 0.1538, 0.5498], ["O", "4e", 0.2284, 0.2473, 0.2601], ["O", "4e", 0.2935, 0.599, 0.9146], ["O", "4e", 0.3059, 0.9188, 0.1338], ["O", "4e", 0.3715, 0.5478, 0.2054], ["O", "4e", 0.4434, 0.2447, 0.0042]], "relaxed_in": "r²SCAN+U+rVV10 (U = 2.5 eV on Fe)", "before_relaxation": {"source": "a measured one from the Crystallography Open Database", "space_group": "P2_1/c", "cell": {"a": 8.104, "b": 6.625, "c": 12.208, "beta": 110.61}, "sites": [["Fe", "4e", 0.1788, 0.1815, 0.4048], ["H", "4e", 0.0919, 0.558, 0.3609], ["H", "4e", 0.1613, 0.525, 0.4793], ["H", "4e", 0.259, 0.512, 0.673], ["H", "4e", 0.347, 0.669, 0.187], ["H", "4e", 0.407, 0.532, 0.649], ["C", "4e", 0.4581, 0.6015, 0.9745], ["P", "4e", 0.1872, 0.0755, 0.6735], ["O", "4e", 0.0488, 0.5683, 0.1885], ["O", "4e", 0.1076, 0.0266, 0.9139], ["O", "4e", 0.1369, 0.1535, 0.55], ["O", "4e", 0.2223, 0.2471, 0.259], ["O", "4e", 0.2954, 0.5977, 0.9148], ["O", "4e", 0.3075, 0.917, 0.1354], ["O", "4e", 0.3645, 0.5467, 0.2079], ["O", "4e", 0.443, 0.2477, 0.0018]]}}, "notes_on_the_results": {"notes": ["DFT reaches this structure both by itself and after a learned potential has taken the relaxation's first steps. No distortion of lower symmetry was looked for, except any that an order of spins or orbitals brings, so the crystal may be unstable against one.", "Through its 6 O, Fe shares corners with 3 P. Through its 4 O, P shares corners with 3 Fe. That count leaves out C.", "The formation energy is relative to Fe's fitted energy, H₂ molecules, graphite, black P (measured enthalpies usually start from red P or else from white P, which lies higher) and O₂'s fitted energy.", "Another structure of this formula, one from the Materials Project in space group P2_1/c too, lies 3 meV per atom below the crystal, which counts as a tie, and has nearly the same volume.", "Occupations of the d shells' natural orbitals, out of 1 for each spin, with U = 2.5 eV on Fe: Fe, majority 1.00 × 3, 0.99 × 2 and minority 0.23, 0.22, 0.10, 0.09, 0.07.", "The band gap is direct, at a point near k = (0.5, 0.42, −0.5). The conduction bands are as low at the zone-boundary point k = (0.5, 0, −0.5), to within 0.01 eV. Here k is in the reciprocal axes of the conventional cell."]}, "run_times": {"relaxation_and_ground_state": ["The learned potential PET-OMat, first guess at the structure, which DFT may not use (64 atoms): 36 s on 4 vCPUs (AMD EPYC).", "r²SCAN+U+rVV10 single point, 19 runs: from 13 s (64 atoms, 18 k-points, light settings) to 25 s (128 atoms, 12 k-points, spin-polarised, light settings) on 16 vCPUs (AMD EPYC), summing to 6.2 min.", "r²SCAN+U+rVV10 relaxation, 5 runs (64 atoms, spin-polarised): from 20 s (18 k-points, 2 steps) to 92 s (72 k-points, 3 steps) on 16 vCPUs (AMD EPYC), summing to 4.2 min.", "r²SCAN+U+rVV10 single point with band energies, 3 runs (64 atoms, 72 k-points, spin-polarised): from 2.0 min (bands at 36 k-points) to 2.4 min (bands at 39 k-points) on 16 vCPUs (AMD EPYC), summing to 6.5 min.", "Together these used 4.5 vCPU-hours."]}}